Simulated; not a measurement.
{"formula": "Cu2BeSiTe4", "space_group": "I-42m", "property": "point defect", "of": {"defect": "Cu on Be's site"}, "method": {"name": "HSE06 supercell at one k-point, with the atoms held where r²SCAN+rVV10 left them after a search in PBEsol, and corrected for its size", "program": "VASP 6.6.1, with our DFT code for the band gap and the permittivities, and pydefect 0.10.1 for the correction", "known_error": "This sort of defect wasn't checked systematically, but donors' levels deeper than 0.1 eV were 0.3 eV from measured ones on average, and anion vacancies' 0.5 eV."}, "notes": ["Charges from +1 to −3 were calculated, in a supercell of 48 atoms whose images lie 10.9 Å apart. There, at one mean-value k-point, away from Γ, VASP relaxed 14 defect structures with PBEsol, and then, with r²SCAN+rVV10, the best at each charge that the defect held. A relaxation stops, often at its first step in the second functional, once it is predicted to gain under 4 meV more in the first or 8 meV in the second, and that gain is counted. One that runs out of steps may have up to 50 meV left. The size correction (after Kumagai and Oba) uses a static permittivity of 11.9 to 12.0 by axis.", "Where Cu has a partly filled d or f shell, its levels are less sure, since its structures and spins come from semilocal functionals, and a hybrid too can misplace such a shell.", "Only the nearest neighbours are listed, so longer bonds may be left out.", "A shallow level's depth isn't the hybrid's own, since the model takes its mass and permittivity from the study in r²SCAN.", "The remaining notes are on the crystal's structure and ground state.", "The ground state's two gaps alone don't show whether spin–orbit coupling has inverted the bands.", "r²SCAN+rVV10 puts Cu's and Ag's filled d levels too high, so such a compound's gap is typically 0.6 to 1.1 eV too narrow, and can close.", "With spin–orbit coupling a gap in r²SCAN+rVV10 is usually too narrow, unless the bands are inverted, so it needn't be nearer the real one than the gap without."], "values": {"host_band_gap_eV": 0.82, "stable_charges": [0, -1], "transition_levels": [{"charges": "0/-1", "above_valence_band_eV": 0.04, "below_conduction_band_eV": 0.78, "kind": "shallow acceptor"}]}, "structure": {"cell": {"a": 5.786, "c": 11.838}, "sites": [["Cu", "4d", 0, 0.5, 0.25], ["Be", "2a", 0, 0, 0], ["Si", "2b", 0, 0, 0.5], ["Te", "8i", 0.244, 0.244, 0.1245]], "relaxed_in": "r²SCAN+rVV10", "starting_structure": "a calculated one, made by putting other elements into a structure from the Materials Project or the Crystallography Open Database and relaxing it with the learned potential PET-OMat"}, "ground_state": {"method": "r²SCAN+rVV10", "program": "our DFT code", "energy_above_hull_meV_per_atom": 33, "magnetic_order": "none"}, "notes_on_the_results": {"notes": ["VASP then ran HSE06 on two of the defect's structures and on the perfect cell, with the atoms held. Those are the states that were stable in r²SCAN or might become so, with any other spin that lay lowest in PBEsol but that neither of the two could hold, and the hybrid hasn't tested any other charge. The valence-band top is the perfect cell's highest level, moved by r²SCAN's step from its k-point to the true top, and the gap of 0.8 eV is HSE06's by our DFT code. These values leave out spin–orbit coupling, which narrows the ground state's gap by 0.16 eV.", "As the Fermi level rises through the gap, the defect's charge goes from 0 to −1. (0/−1) is shallow: no deeper state of its hole was found, and a hydrogen-like model with a calculated band mass of 0.37 free-electron masses binds it by roughly 0.035 eV. No positive state was found to be stable in the gap.", "Counting from the valence-band top, the study from r²SCAN+rVV10's energies, in the same gap, has (0/−1) shallow, about 0.035 eV from the valence-band top by a hydrogen-like model.", "At a charge of −1, it has 4 Te at 2.55 Å, where Be had 4 Te at 2.48 Å."]}, "run_times": {"this_property": ["Our DFT code, r²SCAN single point, 2 runs (8 atoms): 6 s (75 k-points) and 17 s (200 k-points) on 4 vCPUs.", "Our DFT code, r²SCAN single point with band energies, 3 runs (8 atoms): from 8 s (5×5×5 k-mesh, bands at 4 k-points) to 18 s (147 k-points, bands at 71 k-points) on 4 vCPUs, summing to 35 s.", "Our DFT code, HSE06 single point with band energies (8 atoms, 75 k-points, bands at 3 k-points): 89 s on 16 vCPUs (AMD EPYC).", "Our DFT code, HSE06 single point (8 atoms, 75 k-points): 22 s on 16 vCPUs (AMD EPYC).", "Our DFT code, r²SCAN DFPT Γ-point phonons, permittivity and Born charges with their ground state (8 atoms, 200 k-points, further k-points of its own for the field's response): 2.7 min on 4 vCPUs (AMD EPYC 9R45).", "pydefect, finite-size charge corrections, 17 runs: 1 to 3 s each on 4 vCPUs (AMD EPYC), summing to 35 s.", "Its runs, timed or not, include those on the perfect crystal, and the semilocal search for the defect's structures."]}}